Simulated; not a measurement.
{"formula": "CoSn3", "space_group": "P2_1/m", "property": "magnetic ground state among collinear orders", "method": {"name": "r²SCAN", "program": "dft", "known_error": "On metals of V to Ni other than oxides and halides in our tests, it told rightly whether a magnet has a net moment or is an antiferromagnet in 82 of 96, made strong magnets' net moments 14% too large on average, and gave moments to 13 of 22 that have no magnetic order. Its competing phases and elements may have used any of our builds. Put on one zero, their energies agreed within 0.13 meV per atom in nine of ten, but about one magnetic run in fifty ended in another state."}, "notes": ["The moments are spins alone, and a site's is that within a sphere whose radius is about 0.4 of its atom's shortest bond.", "The values with spin–orbit coupling rest on a further run, with no atom moved and the spins started along c. All the others leave it out.", "The polarisation is averaged over about 0.1 eV.", "Moments that are too large can reverse the polarisation's sign, as they do in iron.", "r²SCAN puts the magnetic metals Cr, Fe and Co too low in energy beside many of their compounds, so one that has been made can seem unstable, most of all where that element is among its competing phases. r²SCAN puts grey tin, the reference for Sn, about 0.1 eV per atom too far below white tin, the metal (against the real difference in Mehl et al., arXiv:2010.07168). So a metal's formation energy can be about 0.1 eV too high for each Sn atom, as our fit to measured intermetallics also finds, with a wide scatter. That changes its energy above the hull only where elemental Sn is a competing phase.", "In our tests r²SCAN made most magnetic metals' net moments too large, a few by over half. A weak moment can be several times too large, and even a large one may not be real."], "caution": "Some of these results are doubtful; see the notes after them.", "values": {"magnetic_order": "ferromagnetic", "kind_of_order_is_decided_in_this_method": true, "net_moment_μB_per_formula_unit": 0.95, "magnetisation_T": 0.13, "site_moments_μB": {"Co": 1.01}, "spin_polarisation_at_fermi_level_percent": 4, "with_spin_orbit": {"sizes_of_spin_moments_μB": {"Co": 1.02}, "net_spin_moment_μB_per_formula_unit": 0.97}, "without_it_on_the_same_k_points": {"sizes_of_spin_moments_μB": {"Co": 1.02}, "net_spin_moment_μB_per_formula_unit": 0.97}, "list_of_orders": [{"order": "parallel spins", "energy_meV_per_magnetic_atom": 0}, {"order": "spins opposed in none of the Co–Co pairs at 3.08 Å, half at 4.57 Å, half at 6.66 Å and half at 7.41 Å", "energy_meV_per_magnetic_atom": 13.4}, {"order": "spins opposed in half of the Co–Co pairs at 3.08 Å, half at 4.57 Å, half at 6.66 Å and none at 7.41 Å", "energy_meV_per_magnetic_atom": 16.4}, {"order": "spins opposed in none of the Co–Co pairs at 3.08 Å, all at 4.57 Å, none at 6.66 Å and none at 7.41 Å", "energy_meV_per_magnetic_atom": 18.5}, {"order": "spins opposed in all of the Co–Co pairs at 3.08 Å, none at 4.57 Å, all at 6.66 Å and none at 7.41 Å (0.7 μB on Co)", "energy_meV_per_magnetic_atom": 34}]}, "structure": {"cell": {"a": 5.253, "b": 4.52, "c": 7.422, "beta": 91.69}, "sites": [["Co", "2e", 0.151, 0.25, 0.0954], ["Sn", "2e", 0.3409, 0.25, 0.4365], ["Sn", "2e", 0.6573, 0.25, 0.0824], ["Sn", "2e", 0.9912, 0.25, 0.7415]], "relaxed_in": "r²SCAN", "starting_structure": "a calculated one from the Alexandria database"}, "ground_state": {"method": "r²SCAN", "program": "dft", "energy_above_hull_meV_per_atom": 139}, "notes_on_the_results": {"notes": ["By their coarse meshes of k-points, the list's energies can be several meV off.", "Another structure of this formula, one from the Materials Project in space group I4_1/acd, lies 48 meV per atom below the crystal.", "This is the lowest state found from 14 collinear starts. The list's distances and energies, per Co, are from rougher runs with fewer k-points, on the structure relaxed from parallel spins. With the two compared states relaxed and with the full k-points, the best other state of short period (spins opposed in half of the pairs at 3.08 Å, half at 4.57 Å, half at 6.66 Å and none at 7.41 Å) lies 15.6 meV per Co higher. An order that turns over less often, as with two layers up and two down, or unevenly, as with one spin in four, lies closer to parallel spins, at +14.1 meV per Co with the full k-points, but isn't counted as the best other state. The list leaves out further states, from +18.9 up."]}}